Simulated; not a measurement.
{"formula": "K2Li2GeO4", "space_group": "P-1", "property": "electric field gradients and quadrupole couplings", "method": {"name": "r²SCAN", "program": "dft", "known_error": "In our tests on 74 crystals, 83 quadrupole couplings of various elements lay typically 10% from the measured ones, and within 25% four times in five, though small ones can be far off."}, "notes": ["The gradients are for atoms at rest. Vzz is the tensor's principal value of largest size. A coupling is the size of eQVzz/h, for the isotope's tabulated quadrupole moment Q (Stone, IAEA, INDC(NDS)-0833, 2021). A site's number counts its element's sites in the structure's order.", "The remaining notes are on the crystal's structure and ground state.", "The gap in r²SCAN is typically 20 to 30% too narrow, by our tests."], "caution": "Some of these results are doubtful; see the notes after them.", "structure": {"cell": {"a": 5.513, "b": 5.659, "c": 8.49, "alpha": 82.73, "beta": 72.33, "gamma": 83.05}, "sites": [["K", "2i", 0.0284, 0.1524, 0.2689], ["K", "2i", 0.2837, 0.7269, 0.0247], ["Li", "2i", 0.1947, 0.5921, 0.4192], ["Li", "2i", 0.4245, 0.1856, 0.4392], ["Ge", "2i", 0.3523, 0.311, 0.735], ["O", "2i", 0.1269, 0.3598, 0.6197], ["O", "2i", 0.2238, 0.1967, 0.9389], ["O", "2i", 0.3907, 0.8723, 0.3905], ["O", "2i", 0.4973, 0.4286, 0.2687]], "relaxed_in": "r²SCAN", "starting_structure": "a guess, made by putting other elements into another crystal's structure, and relaxing or resizing it with learned potentials"}, "values": {"sites": {"K1": {"Vzz_1e21_V_per_m2": 1.7, "asymmetry": 0.41, "isotope": "39K", "quadrupole_coupling_size_MHz": 2.48, "highest_NQR_line_MHz": 1.27}, "K2": {"Vzz_1e21_V_per_m2": -1.38, "asymmetry": 0.92, "isotope": "39K", "quadrupole_coupling_size_MHz": 2.02, "highest_NQR_line_MHz": 1.14}, "Li1": {"Vzz_1e21_V_per_m2": 0.118, "asymmetry": 0.51, "Vzz_axis": "at 87° to its shortest bond (to O)", "isotope": "7Li", "quadrupole_coupling_size_MHz": 0.114, "highest_NQR_line_MHz": 0.06}, "Li2": {"Vzz_1e21_V_per_m2": 0.22, "asymmetry": 0.82, "Vzz_axis": "at 84° to its shortest bond (to O)", "isotope": "7Li", "quadrupole_coupling_size_MHz": 0.21, "highest_NQR_line_MHz": 0.116}, "Ge": {"Vzz_1e21_V_per_m2": -5.66, "asymmetry": 0.88, "isotope": "73Ge", "quadrupole_coupling_size_MHz": 26.8, "highest_NQR_line_MHz": 4.18}, "O1": {"Vzz_1e21_V_per_m2": 7.88, "asymmetry": 0.18, "isotope": "17O", "quadrupole_coupling_size_MHz": 4.88, "highest_NQR_line_MHz": 1.45}, "O2": {"Vzz_1e21_V_per_m2": 9.18, "asymmetry": 0.11, "isotope": "17O", "quadrupole_coupling_size_MHz": 5.68, "highest_NQR_line_MHz": 1.7}, "O3": {"Vzz_1e21_V_per_m2": 8.23, "asymmetry": 0.0, "isotope": "17O", "quadrupole_coupling_size_MHz": 5.09, "highest_NQR_line_MHz": 1.53}, "O4": {"Vzz_1e21_V_per_m2": 8.43, "asymmetry": 0.31, "isotope": "17O", "quadrupole_coupling_size_MHz": 5.22, "highest_NQR_line_MHz": 1.54}}}, "ground_state": {"method": "r²SCAN", "program": "dft", "energy_above_hull_meV_per_atom": 2, "magnetic_order": "none"}, "notes_on_the_results": {"notes": ["Where the asymmetry is near 1, Vzz's sign and axis say little."]}, "run_times": {"this_property": ["r²SCAN single point with electric field gradients (18 atoms, 196 k-points): 19 s on 16 vCPUs (Intel Xeon)."]}}